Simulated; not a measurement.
{"formula": "Ag3Al5", "space_group": "C2/m", "property": "orbital make-up of the electronic states", "method": {"name": "r²SCAN, with Löwdin's projections of the states", "program": "our DFT code", "known_error": "In our tests on 61 crystals, our DFT code and VASP agreed within 0.05 eV on a centre and 1 point on a share nine times in ten, but another choice of orbitals often changes a share by 10 to 60% of itself, and typically moves a centre by 0.1 eV, or by 0.3 for an early metal's d and 0.7 for a metal's p."}, "notes": ["Our DFT code projects the states on free atoms' orbitals, made orthogonal by Löwdin's method, and our own script averages over energy, so counts and shares are approximate.", "A shell's centre is the mean energy of the middle 80% of its filled states, over all its element's atoms, and its marks are the means around their 10% and 90% points. Its count includes its share of the bonds, so a formally empty shell has one too.", "Energies are from the Fermi level, and states are counted down to −12 eV, or −17 for Al 3p. A shell may have gaps between its marks, so its centre is a mean and needn't be a level. Weight in a distant band can pull a mark far out, and the centre too.", "Densities of states are of both spins, and are converged to about 5%, except beside narrow peaks and in dips. Those at the Fermi level are averaged over about 0.1 eV, so beside a steep edge they take in its tail."], "caution": "Some of these results are doubtful; see the notes after them.", "structure": {"cell": {"a": 12.233, "b": 2.933, "c": 9.025, "beta": 125.78}, "sites": [["Ag", "2a", 0, 0, 0], ["Ag", "4i", 0.2431, 0, 0.7459], ["Al", "2d", 0, 0.5, 0.5], ["Al", "4i", 0.1266, 0, 0.3746], ["Al", "4i", 0.3788, 0, 0.1264]], "relaxed_in": "r²SCAN", "starting_structure": "a calculated one from the Alexandria database"}, "values": {"filled_shells": {"Ag 4d": {"electrons_per_atom": 9.7, "centre_eV": -5.88, "lower_mark_eV": -7.0, "upper_mark_eV": -4.4}, "Al 3p": {"electrons_per_atom": 2.3, "centre_eV": -4.29, "lower_mark_eV": -8.4, "upper_mark_eV": -0.9}}, "states_at_the_fermi_level_per_eV_per_atom": 0.31, "mean_states_per_eV_per_atom_in_ranges_from_the_fermi_level": {"−1.5 to 0 eV": 0.31, "−0.3 to 0 eV": 0.31, "0 to 0.3 eV": 0.32, "0 to 1.5 eV": 0.32}, "shares_at_the_fermi_level_percent": {"Al 3p": 50, "Ag 4d": 8, "the rest": 42}, "states_at_the_fermi_level_per_eV_per_atom_of_its_element": {"Ag 4d": 0.067, "Al 3p": 0.25}}, "ground_state": {"method": "r²SCAN", "program": "our DFT code", "energy_above_hull_meV_per_atom": 36, "magnetic_order": "none"}, "notes_on_the_results": {"notes": ["Within 1.5 eV of the Fermi level the density of states, per eV and atom and averaged over about 0.1 eV, is highest (0.33) at +0.50 eV. Within 1.5 eV of the Fermi level it is lowest (0.30) at −0.60 eV.", "The rest of the states lies in shells that aren't named, such as most elements' outer s, or in no orbital, as between the atoms. At the Fermi level it is so large that the named shells are a poor description. Most metals' empty p shells aren't projected on, so their neighbours' counts and shares take in part of that weight.", "The remaining notes are on the crystal's structure and ground state.", "Another structure of this formula, one from Alexandria in space group Cm, lies 25 meV per atom below the crystal."]}, "run_times": {"this_property": ["Our DFT code, r²SCAN single point with density of states (8 atoms, 13×13×13 k-mesh, 23×23×23 k-mesh for the density of states): 1.8 min on 16 vCPUs (Intel Xeon)."]}}